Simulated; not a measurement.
{"material": "amorphous SiO₂/largely crystalline HfO₂ with an oxide layer of Nb, at 3.6×10¹⁴ cations/cm²", "family": "thinner and thicker dipole layers between amorphous silica and largely crystalline hafnia", "design": {"dopant": "Nb", "codopant": null, "share": 50, "cations": 4}, "added_cations_1e14_per_cm2": {"Nb": 3.63}, "method": "Learned potentials made this structure. NEP89 quenched the two films, and PET-MAD relaxed them, and then, with every mass set to 25 u, melted the middle of the stack at 5000 K, held it at 3200 K for 4.5 ps, cooled it to 1400 K in 9 ps and then to 100 K, and relaxed it. r²SCAN at 500 eV (PAW, Γ point, dipole correction) then relaxed it for up to 12 steps, towards 0.12 eV/Å. Atoms tagged 0 stayed where the potentials put them, and those tagged 2 moved as one body. The undoped stacks' and crystalline oxides' values were calculated beforehand in the DFT code, with the same PAW files. A threshold shift is the vacuum step of a blank, which is the same stack with a layer of HfO₂, less this stack's. The blank's layer has as many cations as this one. What HSE06 adds to the blank is taken from a blank with eight. No cell was tested for whether bonds still join the silica to the hafnia.", "check_against_measurements": "At this dose the method failed its check. With La, Al and Y, mean shifts from the blank were 0.165 V off, where predicting no shift gives 0.166, though the three came out in the measured order. From the stack with no layer, which wasn't the check's zero, they were 0.05 V off. The measured values were interpolated or scaled from other doses, and the other elements and quantities are unchecked at this one. No measured shift was compared for Nb.", "limits": "There is no silicon channel, gate metal or fixed charge, and the layer was put at the interface by hand. The potentials have no explicit long-range electrostatics. PET-MAD's energies favour large dipoles more than r²SCAN's do, so it probably exaggerates differences between layers. The slab's free faces can set its gap. The melt's height is fixed by an assumed volume for each oxide, which the added thickness mostly repeats.", "note": "This is one small glass. Its step scatters from glass to glass by 0.6 to 1.2 V, depending on the layer, so only the mean of many is a prediction. A state's shares are as the DFT code divides it among the atoms, and another division would give other shares.", "zero_of_the_shifts": "The blank only adds HfO₂ to HfO₂, which should shift nothing, yet its vacuum step lies 0.21 ± 0.05 V from that of the stack with no layer, for an unknown cause. So the zero of these shifts is unsure by about that much, and those from the blank were mostly more negative than the measured ones.", "threshold_shift_of_all_cells_V": {"mean": -0.245, "standard_error": 0.067, "cells": 128, "mean_from_the_stack_with_no_layer": -0.032}, "r2SCAN": {"vacuum_step_hafnia_less_silica_eV": -1.238, "slab_gap_eV": 2.926, "highest_filled_state_shares": {"Si": 0.0, "O": 0.95, "Hf": 0.04, "Nb": 0.0}, "lowest_empty_state_shares": {"Si": 0.01, "O": 0.3, "Hf": 0.04, "Nb": 0.65}, "threshold_shift_V": 0.636, "largest_force_left_eV_per_angstrom": 0.303, "dopants": {"Nb": {"effective_coordination_number": 4.41, "oxygen_bond_angstrom": 1.9, "share_of_its_oxygens_on_Si": 0.39, "share_of_its_oxygens_on_Hf": 0.72}}, "Si_O_Si_bridges": 39, "oxygens_on_one_Si": 18, "O_O_bonds": 0}, "structure_from_the_learned_potentials": {"cell_angstrom": [10.5, 10.5, 28.0], "elements": "Si Si O O O O O Si O O Si O O O Si O O O Si O O Si Si O O O O Si O O O O Si O Si O Si O Si O O O O O Si O Si Si Si O O Si Si O O O O O O Si O O O O O Si O Si Si O Si O O O O Hf O Hf Hf Hf O O O O O O Hf Hf Hf O O O Hf Hf Hf O O O O O Hf O O O O Hf Hf O O Hf O Hf O O O Hf Hf O O O Hf Hf O O Hf O Hf Hf O Hf O Hf O O O O O O O O O O O O O O O Nb O O O O Nb O O O Nb Nb", "tags": "00011101010000001100100100011011000111101101111110000000010110110001011022212212211211211212211211212222111122221212121212111122212211111111222211111111111111", "positions_angstrom": [[7.484, 8.54, 6.148], [7.099, 0.85, 6.136], [1.597, 6.34, 5.806], [5.162, 0.713, 12.097], [5.423, 4.529, 12.124], [8.473, 10.496, 11.617], [4.735, 9.194, 8.814], [2.104, 10.098, 11.083], [6.748, 2.186, 5.27], [10.018, 2.463, 11.459], [2.865, 2.581, 6.273], [6.34, 3.605, 7.38], [8.898, 7.745, 6.194], [1.711, 3.65, 5.836], [1.023, 4.974, 6.447], [5.766, 0.5, 7.036], [3.056, 5.838, 12.378], [10.368, 5.013, 17.069], [5.43, 6.338, 5.911], [4.28, 2.982, 5.633], [6.794, 2.536, 11.028], [6.027, 9.98, 8.286], [9.657, 0.68, 7.966], [10.042, 4.57, 9.763], [5.428, 6.012, 7.526], [2.886, 7.628, 7.762], [1.308, 4.886, 8.049], [7.05, 3.511, 14.744], [1.401, 6.436, 10.299], [9.919, 5.189, 6.255], [6.34, 0.393, 9.624], [0.486, 5.374, 12.465], [6.574, 5.019, 8.163], [10.076, 2.051, 8.761], [5.82, 3.424, 5.84], [2.467, 0.84, 10.137], [5.649, 1.428, 10.706], [3.702, 1.515, 14.339], [1.584, 6.391, 11.916], [6.456, 7.503, 5.482], [4.444, 2.347, 10.062], [0.383, 1.219, 14.239], [7.07, 8.876, 7.696], [9.172, 7.11, 13.522], [6.65, 4.15, 11.134], [6.34, 4.834, 9.714], [0.559, 0.591, 15.722], [4.116, 0.326, 13.345], [9.514, 9.708, 10.59], [3.097, 2.569, 7.872], [2.08, 8.963, 5.676], [1.762, 10.338, 6.507], [2.645, 7.499, 6.158], [8.332, 1.097, 7.156], [2.472, 10.2, 7.95], [7.482, 9.965, 5.336], [10.321, 6.966, 8.206], [2.583, 8.817, 10.198], [4.007, 6.961, 5.468], [0.508, 5.759, 9.149], [2.792, 10.254, 12.53], [2.395, 1.121, 5.752], [9.41, 10.002, 9.034], [1.71, 3.172, 10.047], [0.201, 0.15, 6.836], [9.241, 6.435, 7.085], [7.943, 5.784, 7.776], [0.068, 3.033, 10.017], [3.154, 8.936, 8.684], [0.464, 10.089, 11.225], [2.926, 2.246, 9.476], [5.884, 4.93, 5.184], [5.564, 4.159, 20.8], [5.566, 7.659, 20.793], [8.091, 0.666, 20.994], [0.689, 7.673, 18.634], [8.088, 7.664, 20.991], [4.307, 0.659, 22.377], [2.485, 0.592, 18.45], [9.557, 4.161, 22.389], [2.837, 7.656, 20.984], [2.416, 7.628, 17.638], [4.2, 5.769, 19.102], [0.317, 0.672, 20.796], [1.261, 5.82, 19.231], [6.833, 9.301, 19.126], [4.309, 4.157, 22.383], [3.684, 2.719, 15.984], [7.435, 7.804, 17.883], [5.597, 2.411, 22.757], [8.977, 8.202, 10.939], [0.313, 4.159, 20.806], [9.557, 7.662, 22.378], [4.04, 7.682, 18.67], [0.345, 8.155, 14.288], [3.158, 2.405, 22.812], [1.362, 7.85, 12.633], [4.836, 3.951, 17.026], [0.349, 9.414, 22.74], [4.723, 9.672, 14.33], [1.726, 9.41, 21.273], [0.315, 7.658, 20.795], [2.841, 0.662, 20.987], [3.158, 9.407, 22.798], [9.393, 7.839, 17.949], [5.72, 0.538, 18.68], [5.612, 4.506, 18.682], [1.876, 1.046, 16.576], [8.408, 5.917, 22.811], [9.561, 0.663, 22.38], [5.568, 0.669, 20.798], [1.721, 2.409, 21.286], [4.211, 1.438, 17.616], [5.597, 9.41, 22.745], [9.731, 1.109, 16.56], [6.973, 5.912, 21.282], [0.664, 3.966, 18.623], [8.089, 4.162, 21.003], [7.584, 4.988, 14.44], [3.159, 5.912, 22.808], [5.665, 8.132, 15.11], [6.976, 9.414, 21.281], [5.298, 7.825, 17.149], [1.039, 6.555, 15.176], [9.366, 1.359, 12.978], [1.812, 2.339, 19.188], [4.306, 7.656, 22.372], [1.721, 5.906, 21.285], [8.41, 9.413, 22.809], [9.165, 5.059, 13.191], [0.348, 5.914, 22.757], [6.973, 2.413, 21.288], [7.138, 0.549, 17.275], [2.856, 4.226, 14.653], [10.24, 3.901, 14.535], [0.721, 9.483, 15.673], [1.969, 3.655, 16.921], [4.058, 9.785, 18.931], [9.444, 2.887, 18.656], [7.454, 8.153, 15.905], [8.409, 2.412, 22.816], [5.597, 5.911, 22.749], [0.349, 2.409, 22.76], [2.838, 4.158, 21.0], [7.921, 2.422, 13.822], [8.025, 4.758, 11.665], [6.664, 2.44, 19.04], [8.217, 8.569, 12.69], [9.27, 9.653, 13.809], [6.98, 5.993, 18.83], [4.842, 6.403, 14.52], [5.422, 3.47, 14.584], [0.975, 4.731, 15.601], [6.534, 8.172, 13.126], [7.526, 3.206, 16.302], [1.404, 9.509, 19.161], [4.271, 4.983, 13.557], [8.317, 1.998, 17.454]]}, "structure_after_r2SCAN": {"cell_angstrom": [10.5, 10.5, 28.0], "elements": "Si Si O O O O O Si O O Si O O O Si O O O Si O O Si Si O O O O Si O O O O Si O Si O Si O Si O O O O O Si O Si Si Si O O Si Si O O O O O O Si O O O O O Si O Si Si O Si O O O O Hf O Hf Hf Hf O O O O O O Hf Hf Hf O O O Hf Hf Hf O O O O O Hf O O O O Hf Hf O O Hf O Hf O O O Hf Hf O O O Hf Hf O O Hf O Hf Hf O Hf O Hf O O O O O O O O O O O O O O O Nb O O O O Nb O O O Nb Nb", "tags": "00011101010000001100100100011011000111101101111110000000010110110001011022212212211211211212211211212222111122221212121212111122212211111111222211111111111111", "positions_angstrom": [[7.484, 8.54, 6.148], [7.099, 0.85, 6.136], [1.597, 6.34, 5.806], [5.281, 0.585, 11.984], [5.444, 4.474, 12.058], [8.609, 10.506, 11.698], [4.735, 9.194, 8.814], [2.178, 10.04, 11.067], [6.748, 2.186, 5.27], [9.977, 2.508, 11.446], [2.865, 2.581, 6.273], [6.34, 3.605, 7.38], [8.898, 7.745, 6.194], [1.711, 3.65, 5.836], [1.023, 4.974, 6.447], [5.766, 0.5, 7.036], [3.164, 5.887, 12.275], [10.125, 4.053, 16.543], [5.43, 6.338, 5.911], [4.28, 2.982, 5.633], [6.847, 2.52, 10.985], [6.027, 9.98, 8.286], [9.657, 0.68, 7.966], [10.074, 4.552, 9.781], [5.428, 6.012, 7.526], [2.886, 7.628, 7.762], [1.308, 4.886, 8.049], [7.041, 3.327, 14.669], [1.272, 6.408, 10.431], [9.919, 5.189, 6.255], [6.427, 0.381, 9.582], [0.72, 5.17, 12.724], [6.574, 5.019, 8.163], [10.076, 2.051, 8.761], [5.82, 3.424, 5.84], [2.586, 0.796, 10.155], [5.718, 1.396, 10.654], [3.802, 1.405, 14.09], [1.622, 6.331, 12.03], [6.456, 7.503, 5.482], [4.504, 2.324, 10.029], [0.73, 0.846, 13.946], [7.07, 8.876, 7.696], [9.178, 6.903, 13.274], [6.624, 4.121, 11.032], [6.189, 4.819, 9.667], [0.811, 0.366, 15.482], [4.26, 0.162, 13.218], [9.591, 9.746, 10.613], [3.097, 2.569, 7.872], [2.08, 8.963, 5.676], [1.762, 10.338, 6.507], [2.645, 7.499, 6.158], [8.332, 1.097, 7.156], [2.472, 10.2, 7.95], [7.482, 9.965, 5.336], [10.321, 6.966, 8.206], [2.562, 8.745, 10.167], [4.007, 6.961, 5.468], [0.507, 5.764, 9.165], [2.958, 10.016, 12.458], [2.395, 1.121, 5.752], [9.43, 10.032, 9.056], [1.73, 3.105, 10.054], [0.201, 0.15, 6.836], [9.241, 6.435, 7.085], [7.943, 5.784, 7.776], [0.086, 3.006, 10.009], [3.154, 8.936, 8.684], [0.558, 10.089, 11.204], [2.972, 2.214, 9.473], [5.884, 4.93, 5.184], [5.802, 3.924, 20.361], [5.805, 7.425, 20.355], [8.33, 0.431, 20.556], [0.967, 7.441, 18.165], [8.327, 7.429, 20.552], [4.546, 0.424, 21.939], [2.806, 0.341, 18.149], [9.796, 3.927, 21.951], [3.076, 7.422, 20.546], [2.74, 7.383, 17.291], [4.558, 5.558, 18.796], [0.555, 0.438, 20.357], [1.359, 5.537, 18.695], [7.167, 9.094, 18.696], [4.547, 3.923, 21.944], [3.728, 2.517, 15.751], [7.719, 7.538, 17.516], [5.836, 2.177, 22.318], [9.071, 8.223, 10.878], [0.552, 3.925, 20.368], [9.796, 7.428, 21.94], [4.332, 7.44, 18.391], [0.171, 7.861, 14.462], [3.396, 2.17, 22.373], [1.302, 7.706, 12.864], [4.706, 3.812, 16.829], [0.588, 9.179, 22.302], [4.899, 9.583, 14.256], [1.964, 9.175, 20.834], [0.554, 7.424, 20.357], [3.08, 0.428, 20.548], [3.397, 9.173, 22.36], [9.695, 7.511, 17.378], [6.042, 0.323, 18.25], [5.91, 4.239, 18.245], [2.158, 0.827, 16.281], [8.646, 5.683, 22.372], [9.799, 0.429, 21.942], [5.807, 0.435, 20.359], [1.96, 2.175, 20.847], [4.492, 1.198, 17.244], [5.835, 9.176, 22.306], [10.014, 1.144, 16.128], [7.212, 5.677, 20.844], [0.76, 3.649, 18.208], [8.327, 3.928, 20.564], [7.711, 4.702, 14.158], [3.397, 5.678, 22.37], [5.82, 7.96, 14.875], [7.214, 9.179, 20.843], [5.619, 7.627, 16.898], [0.747, 6.114, 15.273], [9.523, 1.412, 13.087], [2.04, 2.131, 18.752], [4.545, 7.422, 21.934], [1.96, 5.672, 20.846], [8.649, 9.178, 22.37], [9.188, 4.901, 12.867], [0.586, 5.68, 22.318], [7.212, 2.179, 20.849], [7.537, 0.46, 16.9], [2.792, 3.998, 14.294], [10.117, 3.316, 13.973], [0.82, 9.261, 15.688], [1.968, 3.45, 16.479], [4.38, 9.558, 18.57], [9.598, 2.435, 18.53], [7.687, 7.862, 15.523], [8.648, 2.177, 22.378], [5.836, 5.676, 22.311], [0.588, 2.174, 22.321], [3.076, 3.924, 20.562], [7.81, 2.043, 13.968], [8.007, 4.83, 11.384], [6.856, 2.233, 18.671], [8.294, 8.499, 12.619], [9.309, 9.438, 13.875], [7.288, 5.748, 18.456], [4.872, 6.254, 14.474], [5.423, 3.382, 14.451], [0.863, 4.263, 15.088], [6.578, 8.053, 12.903], [7.366, 3.289, 16.299], [1.68, 9.276, 18.742], [4.28, 4.883, 13.454], [8.583, 1.984, 17.077]]}, "run_times": ["melt and quench of 2 cells with the learned potential PET-MAD, 64 runs (158 atoms): 1,985 to 5,702 s each on 4 vCPUs (AMD EPYC, Intel Xeon).", "r²SCAN relaxation, 128 runs (158 atoms): 85 to 743 s each on 16 vCPUs (AMD EPYC, Intel Xeon).", "HSE06 single point, 4 runs (158 atoms): 402 to 542 s each on 16 vCPUs (AMD EPYC)."]}